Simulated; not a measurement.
{"formula": "WCrRuPt", "space_group": "Pmmm", "property": "magnetic ground state among collinear orders", "method": {"name": "r²SCAN", "program": "dft", "known_error": "On metals of V to Ni other than oxides and halides in our tests, it told rightly whether a magnet has a net moment or is an antiferromagnet in 82 of 96, made strong magnets' net moments 14% too large on average, and gave moments to 13 of 22 that have no magnetic order. Its competing phases and elements may have used any of our builds. Put on one zero, their energies agreed within 0.13 meV per atom in nine of ten, but about one magnetic run in fifty ended in another state."}, "notes": ["The moments are spins alone, and a site's is that within a sphere whose radius is about 0.4 of its atom's shortest bond.", "The values with spin–orbit coupling rest on a further run, with no atom moved and the spins started along c. All the others leave it out.", "r²SCAN puts the magnetic metals Cr, Fe and Co too low in energy beside many of their compounds, so one that has been made can seem unstable, most of all where that element is among its competing phases.", "Plain r²SCAN's moments in the antiferromagnetic metals that we tested were about right where the measured ones are large, but 1 to 2 μB too high where those are about 2 μB or less. Plain r²SCAN also gives moments, small or large, to many metals that have no magnetic order."], "caution": "Some of these results are doubtful; see the notes after them.", "structure": {"cell": {"a": 3.771, "b": 3.799, "c": 3.959}, "sites": [["W", "1a", 0, 0, 0], ["Cr", "1d", 0.5, 0, 0.5], ["Ru", "1f", 0.5, 0.5, 0], ["Pt", "1g", 0, 0.5, 0.5]], "relaxed_in": "r²SCAN", "starting_structure": "a calculated one from the Alexandria database"}, "values": {"magnetic_order": "antiferromagnetic", "kind_of_order_is_decided_in_this_method": true, "net_moment_μB_per_formula_unit": 0.0, "site_moments_μB": {"Cr": [2.07, -2.07]}, "with_spin_orbit": {"sizes_of_spin_moments_μB": {"Cr": 2.08}}, "without_it_on_the_same_k_points": {"sizes_of_spin_moments_μB": {"Cr": 2.08}}, "list_of_orders": [{"order": "the ground state's order (spins opposed in all of the Cr–Cr pairs at 3.76 Å, all at 3.81 Å and all at 3.97 Å)", "energy_meV_per_magnetic_atom": -9.9}, {"order": "parallel spins", "energy_meV_per_magnetic_atom": 0}, {"order": "spins opposed in all of the Cr–Cr pairs at 3.76 Å, none at 3.81 Å and all at 3.97 Å", "energy_meV_per_magnetic_atom": 64}, {"order": "spins opposed in none of the Cr–Cr pairs at 3.76 Å, none at 3.81 Å and all at 3.97 Å", "energy_meV_per_magnetic_atom": 74}]}, "ground_state": {"method": "r²SCAN", "program": "dft", "energy_above_hull_meV_per_atom": 146}, "notes_on_the_results": {"notes": ["By their coarse meshes of k-points, the list's energies can be several meV off.", "Spins are opposed in all of the Cr–Cr pairs at 3.77 Å and in all at 3.80 Å. The spins form alternating (111) layers, 2.2 Å apart.", "This is the lowest state found from ten collinear starts. The list's distances and energies, per Cr, are from rougher runs with fewer k-points, on the structure relaxed from parallel spins. With the two compared states relaxed and with the full k-points, this state lies 9.0 meV per Cr below parallel spins. The list leaves out further states, from +81 up."]}}